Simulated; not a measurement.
{"material": "A free film of cubic (fluorite, Fm-3m) CeO2 with (111) faces, 5 layers of cations thick, at its crystal's own lattice, with 2 × (O added as a peroxide) on each face of the cell", "series": ["A free film of cubic (fluorite, Fm-3m) CeO2 with (111) faces, 5 layers of cations thick, at its crystal's own lattice, with both faces ended alike. What changes is the ending."], "method": "Plane-wave PAW DFT in VASP 6.6.1, with static nuclei and a 600 eV cutoff, on a neutral periodic film of Ce20O44 with 14 Å of vacuum and a dipole correction. It was cut from the crystal's r²SCAN+rVV10 structure (indexed on a cell of 5.427, 5.427 and 5.427 Å at 90.0°, 90.0° and 90.0°), with a face of 7.675 × 7.675 Å at 60.0°. Energies are on a 1×2 k-mesh that is shifted off Γ. Levels are on a 2×2 one with Γ, which can miss a band's edge, and so are HSE06's energies, as differences from r²SCAN+rVV10's. One-shot HSE06 is HSE06's energy and levels on r²SCAN+rVV10's orbitals, without self-consistency. There is no vibrational energy, substrate or electrode. The learned potential PET-MAD, with an electrostatic term of ours, relaxed 399 arrangements of a face on 1 cut of the crystal, with the inside held, and then 48 whole films. With its steps, r²SCAN+rVV10 relaxed 4 structures, and this is the lowest that keeps the phase. The others ended +0.00, +0.01 and +0.02 eV from it. No larger cell was searched, and no other phase unless the film fell into it. Every atom was free, with no symmetry. The other functionals' values are single points on that structure and on its crystal's. By our own marks, a film keeps its phase if at most a twentieth of its middle layers' bonds break, as few are new, and as vectors they lie within 0.35 Å of the crystal's on average. A bond that moves by over 1.2 Å counts as broken.", "known_errors": ["We have no measured energy for this sort of ending.", "The crystals' ionisation energies in HSE06, one-shot or self-consistent, against 9 from photoemission on oxides and GaN: 7% off on average (our mark is 10%), and 3 are too large in size; the changes between them are 71% off (mark 50%), and 24 of 27 go the right way. This missed our marks.", "A search with twice the effort, from another seed, found a lower form, by over 0.02 J/m², in 3 of 34 films with an ending or moved ions that keep their phase. The largest gain was 0.09 J/m², or 8% of their mean surface energy.", "The records give the forms so found, but a film with no such start may have missed as much.", "In PBEsol, Quantum ESPRESSO's energies for each area differ from VASP's by 1.1% on average, in 82 of our bare films.", "On average over the 20 of our bare CeO2 films that had both, one-shot HSE06 differs from self-consistent HSE06 by 1.1% in the energy for each area, -0.05 eV (-0.7%) in the ionisation energy and +1.02 eV (+32.1%) in the gap."], "thickness_at_the_crystal's_density_nm": 1.57, "r²SCAN+rVV10_phase": "Of the 64 bonds that its middle has as cut, it has broken 0, and it has made 0 new. As vectors they lie 0.02 Å from the crystal's. The coordination there is 8.0. So it keeps its phase.", "energies": {"about": "The film's energy over that of its crystal and the gases, for the area of its two faces, so it's their mean. The cell takes up 2 O2, as free molecules at 0 K.", "surface_energy_J_per_m2": {"r²SCAN+rVV10": 1.242, "r²SCAN": 1.086, "PBEsol": 0.941, "LDA": 0.95, "one-shot HSE06": 1.139, "spread_as_percent_of_the_main_value": 24}, "the_compound's_usual_phase": "cubic (fluorite, Fm-3m)", "the_film's_energy_over_that_phase's_crystal_and_the_gases_meV_per_cation": {"r²SCAN+rVV10": 395.3, "r²SCAN": 345.7, "PBEsol": 299.7, "LDA": 302.6, "one-shot HSE06": 362.7}, "coverage": "3.92 × (O added as a peroxide) per nm²", "energy_of_the_change_from_the_bare_film_eV": {"for": "each (O added as a peroxide)", "r²SCAN+rVV10": 0.297, "r²SCAN": 0.387, "PBEsol": 0.183, "LDA": -0.109, "one-shot HSE06": 0.535, "methods_agree_on_the_sign": "no"}}, "r²SCAN+rVV10_stress": {"about": "The film's stress beyond its crystal's, as the mean of its two faces. It's positive where a face would shrink, and x is along the cell's first axis.", "surface_stress_N_per_m": {"xx": 1.48, "yy": 2.5, "xy": 0.0}}, "levels_eV": {"the_top's_vacuum_over_the_bottom's": {"r²SCAN+rVV10": 0.0, "r²SCAN": 0.0, "PBEsol": 0.0, "LDA": 0.0}, "about_the_edges": "Against the vacuum beside each face. The film's own edges are its last filled and first empty levels, wherever in the film they lie. The crystal's edges are those of the bulk, placed by the mean potential at the middle layers' cations, so they leave out surface states and confinement.", "the_film's_own_edges": {"r²SCAN+rVV10": {"top": {"ionisation_energy": 6.83, "electron_affinity": 5.32}, "bottom": {"ionisation_energy": 6.83, "electron_affinity": 5.32}, "gap": 1.51}, "one-shot HSE06": {"top": {"ionisation_energy": 7.45, "electron_affinity": 3.57}, "bottom": {"ionisation_energy": 7.45, "electron_affinity": 3.57}, "gap": 3.88}}, "the_crystal's_edges": {"r²SCAN+rVV10": {"top": {"ionisation_energy": 7.47, "electron_affinity": 5.29}, "bottom": {"ionisation_energy": 7.46, "electron_affinity": 5.29}, "gap": 2.18}, "one-shot HSE06": {"top": {"ionisation_energy": 8.02, "electron_affinity": 3.57}, "bottom": {"ionisation_energy": 8.02, "electron_affinity": 3.57}, "gap": 4.44}}, "change_in_the_crystal's_ionisation_energy_from_the_bare_film_as_the_faces'_mean": {"r²SCAN+rVV10": 0.8, "one-shot HSE06": 0.81, "methods_agree_on_the_sign": "yes"}, "a_triplet's_energy_over_this_state_in_r²SCAN+rVV10": "about 1.7. "}, "r²SCAN+rVV10_structure": {"about": "Coordinations are Hoppe's effective ones, with their weighted bond lengths. An anion's charge is Bader's, with its hydrogens'. A face's anions are those down to 1.2 Å under its outer layer of cations.", "space_group_within_0.05_A": "C2", "its_cut_leaves_two_like_faces": true, "the_crystal": {"coordination": 8.0, "bond_A": 2.35, "bader_charge_e": 2.39, "anions": ["8 O on 4 cations at 2.35 Å, -1.19 e"]}, "layers_of_cations_from_the_top": {"coordination": [7.8, 8.0, 8.0, 8.0, 7.8], "bond_A": [2.361, 2.348, 2.35, 2.348, 2.361], "bader_charge_e": [2.37, 2.39, 2.39, 2.39, 2.37]}, "spacings_between_them_A": [3.135, 3.135, 3.135, 3.135], "their_changes_from_the_crystal's_percent": [0.0, 0.1, 0.1, 0.0], "each_face's_anions_and_any_foreign_ones_inside": {"top": ["2 O on 3 cations at 2.28 Å, -1.15 e", "4 O on 4 cations at 2.35 Å, -1.19 e", "2 O of a peroxide on 2 cations at 2.45 Å, -0.51 e", "2 O of a peroxide on 3 cations at 2.43 Å, -0.70 e"], "bottom": ["2 O on 3 cations at 2.28 Å, -1.15 e", "4 O on 4 cations at 2.35 Å, -1.19 e", "2 O of a peroxide on 2 cations at 2.45 Å, -0.52 e", "2 O of a peroxide on 3 cations at 2.43 Å, -0.70 e"]}, "cell_A": [[7.675, 0.0, 0.0], [3.837, 6.646, 0.0], [0.0, 0.0, 29.7]], "fractional_positions": {"O": "0.8295 0.0853 0.7651; 0.8295 0.5853 0.7651; 0.0173 0.4914 0.7419; 0.0172 0.9913 0.7419; 0.4931 0.5035 0.7337; 0.4931 0.0034 0.7337; 0.1616 0.6692 0.6843; 0.1615 0.1692 0.6843; 0.6712 0.1645 0.6829; 0.6712 0.6643 0.6829; 0.3349 0.3325 0.6330; 0.3349 0.8325 0.6330; 0.8318 0.8341 0.6321; 0.8319 0.3340 0.6320; 0.0022 0.4991 0.5794; 0.0019 0.9988 0.5794; 0.4982 0.0011 0.5791; 0.4978 0.5008 0.5790; 0.1652 0.1672 0.5265; 0.6679 0.6658 0.5265; 0.1655 0.6674 0.5262; 0.6681 0.1661 0.5262; 0.3343 0.8338 0.4738; 0.3330 0.3325 0.4738; 0.8337 0.3341 0.4735; 0.8324 0.8327 0.4735; 0.4986 0.4991 0.4210; 0.9994 0.9988 0.4209; 0.5006 0.0011 0.4206; 0.0014 0.5007 0.4206; 0.6659 0.6659 0.3679; 0.1659 0.1658 0.3678; 0.6675 0.1673 0.3670; 0.1674 0.6673 0.3670; 0.8355 0.3356 0.3171; 0.3357 0.8354 0.3171; 0.3309 0.3306 0.3156; 0.8307 0.8307 0.3156; 0.9965 0.9965 0.2663; 0.4966 0.4964 0.2663; 0.5087 0.0084 0.2581; 0.0088 0.5083 0.2581; 0.9146 0.4148 0.2349; 0.4146 0.9148 0.2349", "Ce": "0.8242 0.3379 0.7136; 0.8242 0.8379 0.7136; 0.3449 0.8276 0.7086; 0.3449 0.3276 0.7086; 0.1639 0.6681 0.6060; 0.1638 0.1680 0.6059; 0.6694 0.1654 0.6052; 0.6693 0.6652 0.6052; 0.4998 0.0004 0.5003; 0.4994 0.4999 0.5000; 0.0006 0.4999 0.5000; 0.0002 0.9995 0.4997; 0.8346 0.3347 0.3948; 0.3348 0.8345 0.3948; 0.8318 0.8319 0.3940; 0.3320 0.3318 0.3940; 0.1724 0.6723 0.2914; 0.6725 0.1723 0.2914; 0.1621 0.1620 0.2864; 0.6620 0.6620 0.2864"}}, "run_times": ["a crystal's r²SCAN+rVV10 relaxation in VASP, with steps from PET-MAD (12 atoms): 352 s on 16 vCPUs (AMD EPYC).", "a search of the faces with the learned potential PET-MAD, 5 runs (60 to 64 atoms): 250 to 457 s each on 16 vCPUs (AMD EPYC, Intel Xeon).", "a film's r²SCAN+rVV10 relaxation in VASP, with steps from PET-MAD, 5 runs (60 to 64 atoms): 842 to 1,477 s each on 16 vCPUs (AMD EPYC, Intel Xeon).", "relaxations with the learned potential PET-MAD, 3 runs (60 to 64 atoms): 42 to 51 s each on 8 vCPUs (AMD EPYC, Intel Xeon).", "a film's single points in VASP, in r²SCAN+rVV10, r²SCAN, PBEsol and the LDA, with Bader's charges by critic2, 2 runs (60 to 64 atoms): 1,842 to 2,676 s each on 16 vCPUs (AMD EPYC, Intel Xeon).", "a film's r²SCAN+rVV10 single point in VASP, as a triplet (64 atoms): 2,413 s on 16 vCPUs (AMD EPYC).", "a film's one-shot HSE06 single point in VASP, after one in r²SCAN+rVV10 (64 atoms): 1,455 s on 32 vCPUs (AMD EPYC).", "a crystal's single points in VASP, in r²SCAN+rVV10, r²SCAN, PBEsol and the LDA, with Bader's charges by critic2 (12 atoms): 293 s on 8 vCPUs (AMD EPYC).", "a crystal's one-shot HSE06 single point in VASP, after one in r²SCAN+rVV10, 2 runs (12 atoms): 158 to 284 s each on 8 vCPUs (AMD EPYC).", "a crystal's single points in VASP, in r²SCAN+rVV10, r²SCAN, PBEsol and the LDA, with Bader's charges by critic2 (12 atoms): 230 s on 16 vCPUs (AMD EPYC).", "a film's one-shot HSE06 single point in VASP, after one in r²SCAN+rVV10 (60 atoms): 2,303 s on 16 vCPUs (Intel Xeon).", "a molecule's r²SCAN+rVV10 relaxation in VASP, with steps from PET-MAD, and its single points in the other functionals (2 atoms): 832 s on 16 vCPUs (AMD EPYC)."]}